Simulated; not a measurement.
{"formula": "C10H11NO8Zn", "space_group": "P2_1", "property": "Bader charges", "method": {"name": "r²SCAN+rVV10, with Bader's analysis of the density", "program": "our DFT code", "known_error": "In our tests on over 100 crystals, our DFT code's and VASP's mean charges of an element differed by 0.01 e in the median, and by about 0.3 e at most, in perchlorates, where our DFT code's match a calculation with all the electrons."}, "notes": ["Sites are numbered by element in the order of the structure's list, and are given only where an element's atoms differ by 0.05 e or more.", "A Bader charge is not an oxidation state: in a salt it's usually smaller, and in an alloy it also counts how the atoms share the space.", "Our own script averages the atoms' charges, and gives any maximum of the density on a bond between two like atoms of a non-metal or metalloid to those atoms.", "The remaining notes are on the crystal's structure and ground state.", "The gap in r²SCAN+rVV10 is typically 20 to 30% too narrow, by our tests."], "structure": {"cell": {"a": 4.842, "b": 9.745, "c": 11.302, "beta": 95.07}, "sites": [["N", "2a", 0.1843, 0.0073, 0.2777], ["H", "2a", 0.0337, 0.1355, 0.7027], ["H", "2a", -0.0175, -0.0075, 0.2454], ["H", "2a", 0.0192, 0.0921, 0.0603], ["H", "2a", 0.1151, 0.2576, 0.6261], ["H", "2a", 0.0394, 0.9662, 0.4425], ["H", "2a", 0.1663, 0.3855, 0.3889], ["H", "2a", 0.2255, 0.1206, 0.4398], ["H", "2a", 0.5021, 0.0711, 0.677], ["H", "2a", 0.3499, 0.5493, 0.2008], ["H", "2a", 0.3686, 0.6624, 0.6453], ["H", "2a", 0.3595, 0.9016, 0.9619], ["Zn", "2a", 0.3457, 0.805, 0.2365], ["C", "2a", 0.0938, 0.8651, 0.7491], ["C", "2a", 0.1804, 0.295, 0.92], ["C", "2a", 0.2033, 0.1441, 0.0995], ["C", "2a", 0.2181, 0.0149, 0.4075], ["C", "2a", 0.3213, 0.248, 0.0359], ["C", "2a", 0.3129, 0.1119, 0.2144], ["C", "2a", 0.3365, 0.7856, 0.8003], ["C", "2a", 0.4553, 0.6826, 0.7353], ["C", "2a", 0.4479, 0.8186, 0.9143], ["C", "2a", 0.5261, 0.4378, 0.5409], ["O", "2a", 0.009, 0.8322, 0.6384], ["O", "2a", -0.0163, 0.9544, 0.8054], ["O", "2a", 0.0442, 0.7048, 0.3522], ["O", "2a", 0.0727, 0.7637, 0.0987], ["O", "2a", 0.312, 0.3677, 0.8509], ["O", "2a", 0.4203, 0.3499, 0.6055], ["O", "2a", 0.4327, 0.465, 0.4367], ["O", "2a", 0.4947, 0.6067, 0.2412]], "relaxed_in": "r²SCAN+rVV10", "starting_structure": "a measured one from the Crystallography Open Database"}, "values": {"mean_charges_e": {"N": -1.21, "H": 0.37, "Zn": 1.41, "C": 0.57, "O": -1.26}, "charges_of_unlike_sites_e": {"H1": 0.61, "H2": 0.46, "H3": 0.1, "H4": 0.63, "H5": 0.09, "H6": 0.66, "H7": 0.09, "H8": 0.64, "H9": 0.63, "H10": 0.08, "H11": 0.11, "C1": 1.66, "C2": 1.72, "C3": -0.02, "C4": 0.31, "C5": 0.01, "C6": 0.36, "C7": 0.0, "C8": -0.03, "C9": 0.01, "C10": 1.73, "O1": -1.24, "O2": -1.25, "O3": -1.22, "O4": -1.26, "O5": -1.28, "O6": -1.27, "O7": -1.27, "O8": -1.24}, "mean_basin_volumes_Å3": {"N": 10.6, "H": 3.7, "Zn": 9.0, "C": 8.0, "O": 15.5}}, "ground_state": {"method": "r²SCAN+rVV10", "program": "our DFT code", "energy_above_hull_meV_per_atom": 133, "magnetic_order": "none"}, "run_times": {"this_property": ["Our DFT code, r²SCAN+rVV10 single point with Bader charges (62 atoms, 84 k-points): 42 s on 16 vCPUs (AMD EPYC)."]}}